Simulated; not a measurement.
{"material": "amorphous Si₄₂Ge₂₇Te₃₁", "nominal_atomic_percent": {"Ge": 27.0, "Si": 42.0, "Te": 31.0}, "how_its_cells_were_made": "A learned potential (a NEP) cooled 6 melts of about 100 atoms (starting temperature 1200 K) at 0.7 K/ps, under 0.3 GPa, and another, PET-MAD, annealed them. VASP, in r²SCAN+rVV10 without spin, then relaxed each glass's atoms and volume at 0 K. The melts were cooled under a load, which was chosen to bring six trial glasses near their measured densities. So fast a quench leaves more disorder than a real glass has, and the composition may really crystallise or unmix.", "cells": 6, "density": {"method": "The volume that VASP's r²SCAN+rVV10 gave after the learned potential's quench.", "known_error": "It was about 4% under the measured density in 32 chalcogenide glasses and films.", "g_per_cm3": 4.39}, "thermal_conductivity": {"method": "Calculated by the harmonic theory of Allen and Feldman, in r²SCAN+rVV10 without spin, by our plane-wave PAW DFT code. That relaxed each cell's atoms again at its volume, to 0.003 eV/Å, and found its force constants by perturbation theory, at 300 eV and Γ. They were interpolated to 4×4×4 wavevectors, with the long-ranged forces of the Born charges. Those forces are left out in cells 1, 2, 3, 4 and 5, where the filled and empty levels at that k-point, which may be a defect's, lie within 0.5 eV, and the levels there are smeared by 0.05 eV. A mode's diffusivity sums its couplings to the others by the heat flux, and we gave that sum's delta function a Gaussian's standard deviation of 0.53 to 0.57 meV, which is four spacings of the lower half of the modes. The modes have Bose–Einstein statistics, and the structure is frozen at every temperature. Anharmonicity, the long free paths of sound waves, any electrons' heat and a film's interfaces are left out.", "known_error": "It usually reads low, and it failed its check on changes. For about 35 chalcogenide glasses and films at room temperature, it gave a median of about 0.75 of the measured value, and 0.6 to 1.15 for eight in ten. Most bulk selenides read about 0.7, as did Ge₂Sb₂Te₅, the best-measured film, while one laboratory's films and two Te-rich glasses mostly read high. It followed the changes among bulk Ge–Ga–Se glasses, but among like tellurides it did worse than assuming none. Other temperatures are unchecked, and many such glasses soften or crystallise below 600 K.", "numerical_tests": "In tests on about ten chalcogenide cells, another k-point moved the value at 300 K by up to 4%, and the recommended 500 eV by about 1% at most. Leaving out the Born charges' forces lowered it by 2 to 6%. VASP's force constants, with our own sum, gave 7% more in one cell. Twice the atoms moved GeSe₂'s by −1 ± 3%.", "at_300_k_w_per_m_k": 0.188, "its_standard_error_over_the_cells": 0.003, "by_cell_at_300_k_w_per_m_k": {"1": 0.195, "2": 0.187, "3": 0.199, "4": 0.181, "5": 0.186, "6": 0.181}, "thermal_diffusivity_at_300_k_mm2_per_s": 0.136, "by_temperature_w_per_m_k": {"100 K": 0.157, "150 K": 0.173, "200 K": 0.181, "250 K": 0.185, "300 K": 0.188, "400 K": 0.191, "500 K": 0.192, "600 K": 0.193}}, "minimum_thermal_conductivity": {"method": "Cahill and Pohl's formula, for comparison, with the speeds of sound from Voigt's averages of VASP's r²SCAN+rVV10 elastic constants. For those a learned potential proposed how the ions follow a strain.", "known_error": "It reads high. For about 35 chalcogenides, the value at 300 K was a median 1.3 times the measured one, and 1.1 to 2.1 for eight in ten. Such cells' Young's moduli average about 14% under the measured ones, so the speeds are probably a little low.", "longitudinal_and_transverse_speeds_km_per_s": [3.73, 2.16], "at_300_k_w_per_m_k": 0.48, "at_high_temperature_w_per_m_k": 0.5}, "thermodynamics": {"method": "Our harmonic sums over the same r²SCAN+rVV10 modes of our DFT code, at constant volume.", "known_error": "They weren't checked against measurements. They leave out anharmonicity, expansion, the glass transition and the configurational entropy.", "heat_capacity_j_per_g_k": {"100 K": 0.199, "150 K": 0.251, "200 K": 0.283, "250 K": 0.303, "300 K": 0.316, "400 K": 0.33, "500 K": 0.337, "600 K": 0.342}, "vibrational_entropy_at_300_k_j_per_k_and_mole_of_atoms": 33.7, "zero_point_energy_mev_per_atom": 38.1}, "vibrations": {"method": "Our sums over the same harmonic r²SCAN+rVV10 modes and Allen–Feldman diffusivities of our DFT code, with the cells pooled. A participation ratio is 1 where all atoms share a mode's energy equally.", "known_error": "They weren't checked against measurements. In four cells of various glasses, VASP's wavenumbers agreed within about 5 cm⁻¹ (root mean square). So small a cell describes the lowest band poorly, and overstates a localised mode's participation ratio.", "columns": ["per cent of the modes", "their mean diffusivity in mm²/s", "per cent of the conductivity at 300 K", "their mean participation ratio at Γ", "per cent of the infrared intensity at Γ, by the Born charges of cell 6"], "by_wavenumber_per_cm": {"0 to 50": [8.9, 0.37, 26.9, 0.19, 4.1], "50 to 100": [23.5, 0.209, 39.7, 0.31, 10.1], "100 to 150": [14.0, 0.134, 15.0, 0.31, 11.7], "150 to 200": [10.8, 0.091, 7.6, 0.22, 16.5], "200 to 250": [8.0, 0.07, 4.1, 0.2, 11.0], "250 to 300": [6.1, 0.044, 1.9, 0.16, 4.6], "300 to 350": [7.9, 0.038, 2.0, 0.11, 23.4], "350 to 400": [8.7, 0.03, 1.7, 0.1, 11.3], "400 to 450": [5.8, 0.019, 0.6, 0.1, 4.1], "450 to 500": [5.3, 0.014, 0.4, 0.08, 2.9], "500 to 550": [1.1, 0.006, 0.0, 0.05, 0.4]}}, "run_times": ["r²SCAN+rVV10 relaxation, perturbation theory and Allen–Feldman sums in our DFT code, 5 runs (100 atoms): 566 to 669 s each on 16 vCPUs (AMD EPYC).", "r²SCAN+rVV10 relaxation, perturbation theory with a field and Allen–Feldman sums in our DFT code (100 atoms): 630 s on 16 vCPUs (AMD EPYC)."]}